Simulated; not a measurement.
{"formula": "C2H3O3PPb", "space_group": "R-3", "property": "lattice thermal conductivity", "of": {"temperature_K": 300}, "method": {"name": "the phonons' Boltzmann equation with three-phonon, four-phonon and isotope scattering, and wave-like tunnelling between branches, on forces from r²SCAN+rVV10", "program": "The DFT code, phono3py 4.13 and FourPhonon 1.3, with our own scripts for the force constants", "known_error": "In our tests near 300 K, some in PBEsol, crystals that were too anharmonic for this method or had imaginary modes came out at 0.3 to 4 times the measured value."}, "notes": ["An element's sites are numbered in the order in which the structure lists them.", "Wavevectors q are in the reciprocal axes of the conventional cell. After ≡ comes the shortest equivalent one.", "The vibrations are calculated without spin–orbit coupling, which can shift them with such heavy atoms.", "The remaining notes are on the crystal's structure and ground state.", "The gap in r²SCAN+rVV10 is typically 20 to 30% too narrow, by our tests."], "caution": "Some of these results are doubtful; see the notes after them.", "values": {"conductivity_W_per_m_K": null}, "structure": {"cell": {"a": 19.703, "c": 6.841}, "sites": [["Pb", "18f", 0.0487, 0.4464, 0.3603], ["H", "18f", 0.0267, 0.0761, 0.3141], ["H", "18f", 0.0359, 0.8973, 0.8329], ["H", "18f", 0.0901, 0.8755, 0.3521], ["C", "18f", 0.0174, 0.1212, 0.2505], ["C", "18f", 0.0705, 0.1968, 0.2708], ["P", "18f", 0.0578, 0.4516, 0.8382], ["O", "18f", 0.009, 0.4045, 0.0137], ["O", "18f", 0.0159, 0.761, 0.9468], ["O", "18f", 0.0117, 0.474, 0.6973]], "relaxed_in": "r²SCAN+rVV10", "starting_structure": "a measured one from the Crystallography Open Database"}, "ground_state": {"method": "r²SCAN+rVV10", "program": "dft", "energy_above_hull_meV_per_atom": 142, "magnetic_order": "none"}, "notes_on_the_results": {"notes": ["The conductivity isn't settled, since the calculation gives its phonons a mean width of 61.9% of their frequencies, counting none as over 100%, which is too wide for the method, whose limit is 8%. That width may be the method's error, since the crystal has stiff bonds, with phonons up to 3201 cm⁻¹, and where such bonds swing, as in a molecular ion, this method can overstate four-phonon scattering. Without four-phonon scattering, whose calculated rates are unsure once they are so high, the mean width would be 6.1%. The fitted force constants give no imaginary phonon.", "The solution itself came to 2.24 W/(m K), as a mean over directions. That and the figures below may be far off, and count as no values. In our tests, crystals that were too anharmonic mostly came out at 0.4 to 0.9 times their measured conductivities, but CuI at 4 times. The force constants were fitted to the forces in 48 randomly displaced supercells, with Born charges found by perturbation theory with r²SCAN.", "By direction, the solution came to 2.57 W/(m K) in the plane of a and b, and 1.59 along c.", "The heat capacity is 1.75 MJ/(m³ K). In displacements as large as classical thermal motion's, the cubic forces are 15% of the harmonic ones. The strongest bonds set that figure, which says little of a loosely held atom. Over all the modes, most of which carry little heat, the phonons' widths are on average 61.9% of their frequencies, and would be 6.1% without four-phonon scattering. Four-phonon collisions make 73% of the scattering of those that carry the heat.", "Half of the heat is carried by phonons below 41 cm⁻¹, and nine tenths below 492, in a spectrum that reaches 3201 and whose widest gap runs from 1647 to 3101. Half is carried by free paths of over 1.2 nm, in modes that hold 0.66% of the heat capacity. Half is carried by phonons that are faster than 1.5 km/s, and half by those that live longer than 0.62 ps. These medians follow whichever modes still carry the heat, so more scattering can raise them.", "By frequency, in steps of 200 cm⁻¹ from zero, the shares of the heat are 82, 6, 4, 0, 0 and 7%. By branch, counted from the lowest at each wavevector, the first 6 carry 17, 19, 11, 23, 2 and 1%, and the other 174 together 27%.", "These are the 8 modes with the largest shares of the heat on this mesh of 135 wavevectors, each with its number of equivalent wavevectors, its frequency, speed and lifetime, and their joint share: branch 3 at q = (1/3, 0, 0), ×6, 16 cm⁻¹, 2.2 km/s, 1.8 ps, 7.3%; branch 4 at q = (0, 0, 1/5), ×2, 43 cm⁻¹, 3.5 km/s, 1.1 ps, 6.9%; branch 2 at q = (1/3, 0, 0), ×6, 11 cm⁻¹, 1.6 km/s, 2.7 ps, 5.7%; branch 4 at q = (0, 1/3, 1/5), ×6, 42 cm⁻¹, 2.8 km/s, 0.61 ps, 5.2%; branch 4 at q = (1/3, 0, 1/5), ×6, 42 cm⁻¹, 3.0 km/s, 0.54 ps, 5.1%; branch 1 at q = (1/3, 0, 0), ×6, 9 cm⁻¹, 1.4 km/s, 1.9 ps, 3.1%; branch 2 at q = (2/3, 0, 0), ×6, 20 cm⁻¹, 1.4 km/s, 2.2 ps, 2.9%; branch 2 at q = (1/3, 0, 1/5), ×6, 21 cm⁻¹, 1.7 km/s, 0.82 ps, 2.5%. The modes nearest Γ also stand for the longer waves that the mesh misses, so their shares, and those of the lowest frequencies, depend on the mesh. The four-phonon rates are sampled at random, so the lifetime and share of a mode that is scattered mostly that way can be far off.", "It would be 8% higher without four-phonon scattering, the same with one isotope of each element, and the same by relaxation times. Tunnelling between modes gives 98% of it, or 2.2 W/(m K), which is left out of the shares of the heat above. In grains of 100 nm, whose walls scatter every phonon, it is 2.24 W/(m K), or 100% as much. That includes 2.2 W/(m K) of tunnelling, which was calculated again with the walls' scattering added to the modes' widths. Of the heat in those grains, tunnelling aside, half is carried below 42 cm⁻¹ and nine tenths below 494, and the lowest three branches carry 47%. With tunnelling, the conductivity within such a grain is 2.57 W/(m K) along a, 2.57 along b and 1.59 along c. Tunnelling isn't calculated again for the mean values without four-phonon scattering and with one isotope of each element, but is held at 2.2 W/(m K).", "By the fitted force constants, the lowest optical mode at Γ is 30 cm⁻¹, moving the atoms mostly perpendicular to c, with 50% of its kinetic energy on Pb, 24% on C (16% on C1) and 13% on O; and the lowest mode of the waves that double the cell, at q = (0, 1/2, 1) ≡ (1/2, 1/2, 0), is 18 cm⁻¹, moving the atoms mostly perpendicular to c, with 66% of its kinetic energy on Pb and 16% on O. Under 40 cm⁻¹ the fit can be off by tens of cm⁻¹, and can hide a weak instability. A mode can be low because its atoms are heavy, so these shares needn't show which atom is held most loosely.", "At 300 K its phonons are strongly damped. Heat then also shifts their frequencies, which is left out, and can change the value by a third or more. The widths and the four-phonon share may be too high, and the conductivity too low, since the crystal has stiff bonds, with phonons up to 3201 cm⁻¹, and where such bonds swing, as in a molecular ion, this method can overstate four-phonon scattering. Hydrogen's zero-point motion is large, and its effect on the force constants is left out. In our test, r²SCAN gave LiH 1.5 times its measured conductivity, and NaH 3 times a pressed pellet's.", "In its harmonic spectrum, by frozen waves, a mode at Γ or on the zone's boundary is too soft, beside the calculation's noise, to be sure of its frequency or that it's real."]}, "run_times": {"this_property": ["Drawing of randomly displaced supercells: 8 s on 4 vCPUs (Intel Xeon).", "r²SCAN+rVV10 single point, 52 runs: from 13 s (240 atoms, 2 k-points) to 1.8 min (300 atoms, 4 k-points) on 16 vCPUs, summing to 37 min.", "r²SCAN DFPT permittivity and Born charges with their ground state (60 atoms, 16 k-points, further k-points of its own for the field's response): 18 s on 16 vCPUs (AMD EPYC).", "phono3py and FourPhonon, phonon Boltzmann transport with three-phonon scattering and randomly sampled four-phonon processes, after a fit of force constants to given forces (60 atoms, 135 three-phonon q-points): 28 min on 16 vCPUs (Intel Xeon).", "Together these used 17 vCPU-hours."]}}